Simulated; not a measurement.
{"material": "monolayer ZrSe₃ on ZrN(100)", "family": "contacts to monolayer semiconductors", "design": {"channel": "ZrSe3", "contact": "ZrN", "face": null}, "system": "monolayer ZrSe₃ on ZrN(100)", "channel": "ZrSe₃", "contact": "ZrN", "contact_structure": "rock salt", "contact_face": "(100)", "method": "One unstrained sheet on a slab of the contact, relaxed in r²SCAN+rVV10 by our DFT code, with 0.1 eV of Gaussian smearing, from a structure that the learned potential PET-MAD had chosen and relaxed. The free sheet's HSE06 band edges, with spin–orbit shifts from r²SCAN in VASP, are placed by the electrostatic potential at the sheet's innermost atoms. The values are the cells' weighted mean.", "check_against_measurements": {"summary": "Against published spectra of 18 monolayers on clean conductors (such as those of Bruix et al.), hole barriers were 0.20 eV off (root mean square, and 0.64 at worst), and the change from one channel to another 0.13 eV off, while three monolayer transistors' electron barriers (Xing et al. and Liu et al.) were 0.16 to 0.63 eV under the calculated ones. The change from one contact to another is much less sure: in those spectra it was 0.23 eV off, no better than predicting no change (0.20), and in devices, mostly of thicker flakes that were calculated as one sheet, it was 0.34 eV off against 0.42, a gain that rests on one laboratory's series, with only 5 of 14 large calculated changes measured at half their size or more. One more measured contact gave no result, as its relaxation didn't settle. A later comparison, with one spectrum each of MoSSe, WSSe, PtTe₂, phosphorene, arsenene and PbI₂ (such as that of Sakano et al.), was worse: their hole barriers were 0.38 eV off (0.73 for phosphorene), and a change of channel 0.41 eV, against 0.73 for predicting none. Beyond those, only the dichalcogenides of Mo and W, PtSe₂, InSe and GaSe were compared. The other properties, the metallic compounds and most of the other contacts weren't.", "properties": {"electron barrier": {"bar": "missed, with an error of 0.23 eV in a change of contact in spectra, against 0.20 for predicting no change, though it met the bar in devices and, over all the spectra, for a change of channel", "least_change_taken_as_resolved": "0.45 eV"}, "hole barrier": {"bar": "missed, with an error of 0.23 eV in a change of contact in spectra, against 0.20 for predicting no change, though it met the bar in devices and, over all the spectra, for a change of channel", "least_change_taken_as_resolved": "0.45 eV"}}, "failed": {"a barrier's change between two contacts, against spectra": "an error in a change of 0.23 eV, against a bar of 0.40 and 0.20 for predicting no change, though it beat that against devices"}}, "limits": "This is an ideal, clean and static contact to an undoped sheet, unlike a metal that is evaporated straight onto one. The free sheet's edges are moved rigidly, which leaves out the contact's screening of the gap and the mixing of their states. Barriers read from transistors can be far lower. Only pure Fe, Co and Ni have spin, and no charge density wave is looked for, though a contact's free top layer can relax into one. The sheet can shift one thin slab's work function by up to about 0.3 eV.", "caution": "Some of these results are doubtful; see the notes after them.", "definitions": "The electron barrier is the sheet's conduction edge less the Fermi level, and the hole barrier the Fermi level less its valence edge. The spacing is between the two facing planes of atoms. The work of separation parts the two without letting either relax.", "free_sheet": {"structure": "ZrSe₃ type", "lattice_A": [3.761, 5.448], "ionisation_energy_eV": 5.752, "electron_affinity_eV": 4.528}, "values": {"electron_barrier_eV": 0.211, "hole_barrier_eV": 1.013, "work_function_of_slab_underside_eV": 2.192, "vacuum_level_change_on_adding_sheet_eV": 2.927, "rigid_work_of_separation_J_per_m2": 2.5, "spacing_between_outer_planes_A": 2.726}, "cells": [{"contact_thickness": "4 planes", "contact_strains": [0.0169, -0.0381], "area_A2": 122.95, "weight": 0.5, "values": {"electron_barrier_eV": 0.222, "hole_barrier_eV": 1.002, "work_function_of_slab_underside_eV": 2.166, "vacuum_level_change_on_adding_sheet_eV": 3.044, "rigid_work_of_separation_J_per_m2": 2.668, "spacing_between_outer_planes_A": 2.699}, "largest_force_eV_per_A": 0.032, "structure_from_learned_potential": {"cell_A": [[7.522, 5.448, 0.0], [-7.522, 10.897, 0.0], [0.0, 0.0, 30.066]], "symbols": ["Zr", "Zr", "Se", "Se", "Se", "Se", "Se", "Se", "Zr", "Zr", "Se", "Se", "Se", "Se", "Se", "Se", "Zr", "Zr", "Se", "Se", "Se", "Se", "Se", "Se", "Zr", "Zr", "Se", "Se", "Se", "Se", "Se", "Se", "Zr", "Zr", "Se", "Se", "Se", "Se", "Se", "Se", "Zr", "Zr", "Se", "Se", "Se", "Se", "Se", "Se", "Zr", "Zr", "Zr", "Zr", "Zr", "Zr", "Zr", "Zr", "Zr", "Zr", "Zr", "Zr", "N", "N", "N", "N", "N", "N", "N", "N", "N", "N", "N", "N", "Zr", "Zr", "Zr", "Zr", "Zr", "Zr", "Zr", "Zr", "Zr", "Zr", "Zr", "Zr", "N", "N", "N", "N", "N", "N", "N", "N", "N", "N", "N", "N", "Zr", "Zr", "Zr", "Zr", "Zr", "Zr", "Zr", "Zr", "Zr", "Zr", "Zr", "Zr", "N", "N", "N", "N", "N", "N", "N", "N", "N", "N", "N", "N", "Zr", "Zr", "Zr", "Zr", "Zr", "Zr", "Zr", "Zr", "Zr", "Zr", "Zr", "Zr", "N", "N", "N", "N", "N", "N", "N", "N", "N", "N", "N", "N"], "positions_A": [[2.196, 9.746, 21.448], [4.07, 12.484, 18.44], [2.198, 11.169, 16.828], [4.114, 10.896, 23.034], [2.282, 13.808, 16.837], [4.021, 14.053, 23.017], [2.191, 12.482, 20.406], [4.098, 15.2, 19.427], [2.167, 15.217, 21.348], [4.068, 17.862, 18.282], [2.307, 16.379, 16.722], [4.018, 16.418, 23.002], [2.184, 19.33, 16.634], [4.063, 19.461, 22.861], [2.151, 17.922, 20.184], [4.068, 20.658, 19.246], [5.934, 4.311, 21.254], [7.827, 7.036, 18.165], [5.945, 5.643, 16.632], [7.782, 5.511, 22.912], [5.834, 8.587, 16.725], [7.876, 8.54, 22.895], [5.987, 7.045, 20.186], [7.818, 9.766, 19.309], [5.969, 9.745, 21.349], [7.783, 12.518, 18.424], [5.86, 11.16, 16.836], [7.879, 10.903, 22.936], [5.942, 13.799, 16.831], [7.828, 14.018, 23.054], [5.948, 12.484, 20.408], [7.83, 15.209, 19.482], [5.942, 15.215, 21.447], [7.876, 17.899, 18.422], [6.062, 16.512, 16.838], [7.828, 16.384, 23.066], [6.049, 19.09, 16.707], [7.78, 19.492, 22.918], [5.911, 17.921, 20.296], [7.84, 20.652, 19.307], [9.723, 9.753, 21.254], [11.588, 12.556, 18.285], [9.608, 11.324, 16.706], [11.595, 10.929, 22.883], [9.601, 13.9, 16.841], [11.64, 13.981, 22.988], [9.75, 12.492, 20.301], [11.561, 15.218, 19.429], [-0.028, 0.002, 14.04], [3.726, 2.716, 14.038], [0.656, 3.175, 14.041], [-2.466, 3.633, 14.019], [4.424, 5.909, 14.037], [1.3, 6.366, 14.014], [-1.852, 6.826, 14.186], [-5.044, 7.249, 14.185], [1.9, 9.528, 14.103], [-1.272, 9.996, 14.103], [-4.428, 10.442, 14.018], [-0.672, 13.157, 14.014], [0.6, 11.342, 13.962], [-3.162, 8.623, 13.969], [1.211, 14.521, 13.941], [-1.907, 14.967, 13.88], [-2.558, 11.795, 13.927], [-5.673, 12.242, 13.857], [6.306, 7.282, 13.857], [3.189, 7.728, 13.928], [2.54, 4.556, 13.881], [-0.581, 5.002, 13.942], [3.792, 10.898, 13.966], [0.028, 8.179, 13.964], [-6.268, 9.08, 11.671], [-2.507, 11.805, 11.671], [1.88, 1.362, 11.671], [-1.254, 1.816, 11.671], [5.642, 4.086, 11.671], [2.507, 4.54, 11.671], [-0.627, 4.994, 11.671], [-3.761, 5.448, 11.671], [3.134, 7.718, 11.671], [0.0, 8.172, 11.671], [-3.134, 8.626, 11.671], [0.627, 11.35, 11.671], [1.88, 9.534, 11.806], [-1.88, 6.81, 11.806], [2.507, 12.713, 11.806], [-0.627, 13.167, 11.806], [-1.254, 9.988, 11.806], [-4.388, 10.442, 11.806], [0.0, 16.345, 11.806], [4.388, 5.902, 11.806], [-3.761, 13.621, 11.806], [0.627, 3.178, 11.806], [5.015, 9.08, 11.806], [1.254, 6.356, 11.806], [-5.015, 7.264, 9.426], [-1.254, 9.988, 9.426], [-4.388, 10.442, 9.426], [-7.522, 10.896, 9.426], [-0.627, 13.167, 9.426], [-3.761, 13.621, 9.426], [0.627, 3.178, 9.426], [-2.507, 3.632, 9.426], [4.388, 5.902, 9.426], [1.254, 6.356, 9.426], [-1.88, 6.81, 9.426], [1.88, 9.534, 9.426], [3.134, 7.718, 9.356], [-0.627, 4.994, 9.356], [3.761, 10.896, 9.356], [0.627, 11.35, 9.356], [0.0, 8.172, 9.356], [-3.134, 8.626, 9.356], [1.254, 14.529, 9.356], [-1.88, 14.983, 9.356], [-2.507, 11.805, 9.356], [-5.642, 12.259, 9.356], [6.268, 7.264, 9.356], [2.507, 4.54, 9.356], [-3.761, 5.448, 7.212], [0.0, 8.172, 7.212], [-3.134, 8.626, 7.212], [-6.268, 9.08, 7.212], [0.627, 11.35, 7.212], [-2.507, 11.805, 7.212], [-5.642, 12.259, 7.212], [-1.254, 1.816, 7.212], [-1.88, 14.983, 7.212], [2.507, 4.54, 7.212], [-0.627, 4.994, 7.212], [3.134, 7.718, 7.212], [4.388, 5.902, 7.0], [0.627, 3.178, 7.0], [5.015, 9.08, 7.0], [1.88, 9.534, 7.0], [1.254, 6.356, 7.0], [-1.88, 6.81, 7.0], [2.507, 12.713, 7.0], [-0.627, 13.167, 7.0], [-1.254, 9.988, 7.0], [-4.388, 10.442, 7.0], [0.0, 16.345, 7.0], [-3.761, 13.621, 7.0]]}, "structure_after_dft": {"cell_A": [[7.522, 5.448, 0.0], [-7.522, 10.897, 0.0], [0.0, 0.0, 30.066]], "symbols": ["Zr", "Zr", "Se", "Se", "Se", "Se", "Se", "Se", "Zr", "Zr", "Se", "Se", "Se", "Se", "Se", "Se", "Zr", "Zr", "Se", "Se", "Se", "Se", "Se", "Se", "Zr", "Zr", "Se", "Se", "Se", "Se", "Se", "Se", "Zr", "Zr", "Se", "Se", "Se", "Se", "Se", "Se", "Zr", "Zr", "Se", "Se", "Se", "Se", "Se", "Se", "Zr", "Zr", "Zr", "Zr", "Zr", "Zr", "Zr", "Zr", "Zr", "Zr", "Zr", "Zr", "N", "N", "N", "N", "N", "N", "N", "N", "N", "N", "N", "N", "Zr", "Zr", "Zr", "Zr", "Zr", "Zr", "Zr", "Zr", "Zr", "Zr", "Zr", "Zr", "N", "N", "N", "N", "N", "N", "N", "N", "N", "N", "N", "N", "Zr", "Zr", "Zr", "Zr", "Zr", "Zr", "Zr", "Zr", "Zr", "Zr", "Zr", "Zr", "N", "N", "N", "N", "N", "N", "N", "N", "N", "N", "N", "N", "Zr", "Zr", "Zr", "Zr", "Zr", "Zr", "Zr", "Zr", "Zr", "Zr", "Zr", "Zr", "N", "N", "N", "N", "N", "N", "N", "N", "N", "N", "N", "N"], "positions_A": [[2.174, 9.753, 21.189], [4.086, 12.485, 18.178], [2.211, 11.156, 16.6], [4.116, 10.918, 22.76], [2.269, 13.835, 16.631], [4.06, 14.046, 22.759], [2.207, 12.482, 20.131], [4.106, 15.211, 19.182], [2.163, 15.214, 21.134], [4.097, 17.892, 18.104], [2.247, 16.474, 16.538], [4.059, 16.395, 22.754], [2.225, 19.313, 16.449], [4.087, 19.48, 22.68], [2.188, 17.93, 20.01], [4.088, 20.657, 19.078], [5.995, 4.314, 21.088], [7.848, 7.037, 18.026], [5.948, 5.656, 16.449], [7.828, 5.62, 22.628], [5.933, 8.499, 16.533], [7.869, 8.446, 22.623], [5.986, 7.038, 20.009], [7.848, 9.756, 19.074], [6.013, 9.752, 21.132], [7.816, 12.499, 18.163], [5.903, 11.137, 16.628], [7.876, 11.048, 22.642], [5.957, 13.816, 16.6], [7.854, 13.898, 22.704], [5.968, 12.485, 20.129], [7.848, 15.208, 19.181], [6.002, 15.212, 21.191], [7.88, 17.919, 18.165], [6.057, 16.542, 16.603], [7.845, 16.511, 22.71], [5.992, 19.209, 16.522], [7.822, 19.364, 22.64], [5.946, 17.93, 20.072], [7.85, 20.661, 19.077], [9.702, 9.756, 21.087], [11.601, 12.528, 18.1], [9.708, 11.211, 16.516], [11.61, 10.932, 22.682], [9.636, 13.879, 16.602], [11.639, 14.016, 22.748], [9.751, 12.485, 20.069], [11.592, 15.206, 19.179], [-0.009, 0.013, 13.939], [3.739, 2.722, 13.94], [0.636, 3.164, 13.943], [-2.481, 3.634, 13.897], [4.41, 5.904, 13.944], [1.288, 6.37, 13.92], [-1.856, 6.833, 14.066], [-5.037, 7.241, 14.068], [1.893, 9.536, 13.968], [-1.266, 9.985, 13.971], [-4.414, 10.44, 13.898], [-0.66, 13.152, 13.92], [0.602, 11.344, 13.788], [-3.166, 8.622, 13.798], [1.2, 14.516, 13.774], [-1.912, 14.975, 13.722], [-2.566, 11.794, 13.756], [-5.674, 12.249, 13.705], [6.298, 7.272, 13.704], [3.194, 7.728, 13.754], [2.536, 4.546, 13.721], [-0.572, 5.006, 13.772], [3.795, 10.9, 13.797], [0.028, 8.178, 13.788], [-6.268, 9.08, 11.534], [-2.507, 11.805, 11.534], [1.88, 1.362, 11.534], [-1.254, 1.816, 11.534], [5.642, 4.086, 11.534], [2.507, 4.54, 11.534], [-0.627, 4.994, 11.534], [-3.761, 5.448, 11.534], [3.134, 7.718, 11.534], [0.0, 8.172, 11.534], [-3.134, 8.626, 11.534], [0.627, 11.35, 11.534], [1.88, 9.534, 11.711], [-1.88, 6.81, 11.711], [2.507, 12.713, 11.711], [-0.627, 13.167, 11.711], [-1.254, 9.988, 11.711], [-4.388, 10.442, 11.711], [0.0, 16.345, 11.711], [4.388, 5.902, 11.711], [-3.761, 13.621, 11.711], [0.627, 3.178, 11.711], [5.015, 9.08, 11.711], [1.254, 6.356, 11.711], [-5.015, 7.264, 9.335], [-1.254, 9.988, 9.335], [-4.388, 10.442, 9.335], [-7.522, 10.896, 9.335], [-0.627, 13.167, 9.335], [-3.761, 13.621, 9.335], [0.627, 3.178, 9.335], [-2.507, 3.632, 9.335], [4.388, 5.902, 9.335], [1.254, 6.356, 9.335], [-1.88, 6.81, 9.335], [1.88, 9.534, 9.335], [3.134, 7.718, 9.224], [-0.627, 4.994, 9.224], [3.761, 10.896, 9.224], [0.627, 11.35, 9.224], [0.0, 8.172, 9.224], [-3.134, 8.626, 9.224], [1.254, 14.529, 9.224], [-1.88, 14.983, 9.224], [-2.507, 11.805, 9.224], [-5.642, 12.259, 9.224], [6.268, 7.264, 9.224], [2.507, 4.54, 9.224], [-3.761, 5.448, 7.108], [0.0, 8.172, 7.108], [-3.134, 8.626, 7.108], [-6.268, 9.08, 7.108], [0.627, 11.35, 7.108], [-2.507, 11.805, 7.108], [-5.642, 12.259, 7.108], [-1.254, 1.816, 7.108], [-1.88, 14.983, 7.108], [2.507, 4.54, 7.108], [-0.627, 4.994, 7.108], [3.134, 7.718, 7.108], [4.388, 5.902, 6.935], [0.627, 3.178, 6.935], [5.015, 9.08, 6.935], [1.88, 9.534, 6.935], [1.254, 6.356, 6.935], [-1.88, 6.81, 6.935], [2.507, 12.713, 6.935], [-0.627, 13.167, 6.935], [-1.254, 9.988, 6.935], [-4.388, 10.442, 6.935], [0.0, 16.345, 6.935], [-3.761, 13.621, 6.935]]}}, {"contact_thickness": "5 planes", "contact_strains": [0.0169, -0.0381], "area_A2": 122.95, "weight": 0.5, "values": {"electron_barrier_eV": 0.2, "hole_barrier_eV": 1.024, "work_function_of_slab_underside_eV": 2.217, "vacuum_level_change_on_adding_sheet_eV": 2.81, "rigid_work_of_separation_J_per_m2": 2.332, "spacing_between_outer_planes_A": 2.752}, "largest_force_eV_per_A": 0.022, "structure_from_learned_potential": {"cell_A": [[7.522, 5.448, 0.0], [-7.522, 10.897, 0.0], [0.0, 0.0, 32.379]], "symbols": ["Zr", "Zr", "Se", "Se", "Se", "Se", "Se", "Se", "Zr", "Zr", "Se", "Se", "Se", "Se", "Se", "Se", "Zr", "Zr", "Se", "Se", "Se", "Se", "Se", "Se", "Zr", "Zr", "Se", "Se", "Se", "Se", "Se", "Se", "Zr", "Zr", "Se", "Se", "Se", "Se", "Se", "Se", "Zr", "Zr", "Se", "Se", "Se", "Se", "Se", "Se", "Zr", "Zr", "Zr", "Zr", "Zr", "Zr", "Zr", "Zr", "Zr", "Zr", "Zr", "Zr", "N", "N", "N", "N", "N", "N", "N", "N", "N", "N", "N", "N", "Zr", "Zr", "Zr", "Zr", "Zr", "Zr", "Zr", "Zr", "Zr", "Zr", "Zr", "Zr", "N", "N", "N", "N", "N", "N", "N", "N", "N", "N", "N", "N", "Zr", "Zr", "Zr", "Zr", "Zr", "Zr", "Zr", "Zr", "Zr", "Zr", "Zr", "Zr", "N", "N", "N", "N", "N", "N", "N", "N", "N", "N", "N", "N", "Zr", "Zr", "Zr", "Zr", "Zr", "Zr", "Zr", "Zr", "Zr", "Zr", "Zr", "Zr", "N", "N", "N", "N", "N", "N", "N", "N", "N", "N", "N", "N", "Zr", "Zr", "Zr", "Zr", "Zr", "Zr", "Zr", "Zr", "Zr", "Zr", "Zr", "Zr", "N", "N", "N", "N", "N", "N", "N", "N", "N", "N", "N", "N"], "positions_A": [[2.197, 9.747, 23.762], [4.071, 12.486, 20.754], [2.2, 11.172, 19.136], [4.115, 10.897, 25.347], [2.284, 13.817, 19.158], [4.022, 14.055, 25.33], [2.193, 12.483, 22.719], [4.102, 15.201, 21.741], [2.168, 15.218, 23.661], [4.07, 17.862, 20.595], [2.31, 16.379, 19.033], [4.019, 16.42, 25.314], [2.185, 19.33, 18.948], [4.064, 19.463, 25.174], [2.152, 17.922, 22.496], [4.069, 20.658, 21.559], [5.936, 4.312, 23.567], [7.828, 7.036, 20.476], [5.946, 5.643, 18.945], [7.783, 5.513, 25.224], [5.832, 8.588, 19.036], [7.877, 8.54, 25.208], [5.989, 7.046, 22.499], [7.82, 9.767, 21.622], [5.971, 9.746, 23.663], [7.785, 12.519, 20.739], [5.862, 11.154, 19.156], [7.88, 10.903, 25.249], [5.944, 13.798, 19.139], [7.83, 14.018, 25.368], [5.949, 12.485, 22.722], [7.832, 15.21, 21.795], [5.943, 15.216, 23.761], [7.878, 17.9, 20.737], [6.064, 16.513, 19.152], [7.83, 16.386, 25.379], [6.053, 19.086, 19.019], [7.782, 19.493, 25.23], [5.912, 17.922, 22.61], [7.84, 20.653, 21.62], [9.725, 9.754, 23.567], [11.589, 12.556, 20.598], [9.607, 11.33, 19.018], [11.597, 10.93, 25.196], [9.602, 13.899, 19.154], [11.641, 13.981, 25.301], [9.751, 12.493, 22.614], [11.561, 15.219, 21.742], [-0.03, 0.001, 16.356], [3.725, 2.716, 16.351], [0.658, 3.177, 16.357], [-2.465, 3.633, 16.328], [4.426, 5.91, 16.352], [1.304, 6.368, 16.322], [-1.849, 6.827, 16.527], [-5.047, 7.248, 16.531], [1.9, 9.527, 16.423], [-1.272, 9.997, 16.425], [-4.428, 10.442, 16.327], [-0.675, 13.155, 16.321], [0.602, 11.342, 16.279], [-3.165, 8.619, 16.284], [1.212, 14.518, 16.257], [-1.908, 14.967, 16.198], [-2.56, 11.794, 16.245], [-5.675, 12.242, 16.175], [6.307, 7.283, 16.175], [3.19, 7.729, 16.246], [2.541, 4.557, 16.198], [-0.582, 5.005, 16.257], [3.794, 10.902, 16.282], [0.028, 8.179, 16.28], [-6.268, 9.08, 14.001], [-2.507, 11.805, 14.001], [1.88, 1.362, 14.001], [-1.254, 1.816, 14.001], [5.642, 4.086, 14.001], [2.507, 4.54, 14.001], [-0.627, 4.994, 14.001], [-3.761, 5.448, 14.001], [3.134, 7.718, 14.001], [0.0, 8.172, 14.001], [-3.134, 8.626, 14.001], [0.627, 11.35, 14.001], [1.88, 9.534, 14.087], [-1.88, 6.81, 14.087], [2.507, 12.713, 14.087], [-0.627, 13.167, 14.087], [-1.254, 9.988, 14.087], [-4.388, 10.442, 14.087], [0.0, 16.345, 14.087], [4.388, 5.902, 14.087], [-3.761, 13.621, 14.087], [0.627, 3.178, 14.087], [5.015, 9.08, 14.087], [1.254, 6.356, 14.087], [-5.015, 7.264, 11.696], [-1.254, 9.988, 11.696], [-4.388, 10.442, 11.696], [-7.522, 10.896, 11.696], [-0.627, 13.167, 11.696], [-3.761, 13.621, 11.696], [0.627, 3.178, 11.696], [-2.507, 3.632, 11.696], [4.388, 5.902, 11.696], [1.254, 6.356, 11.696], [-1.88, 6.81, 11.696], [1.88, 9.534, 11.696], [3.134, 7.718, 11.712], [-0.627, 4.994, 11.712], [3.761, 10.896, 11.712], [0.627, 11.35, 11.712], [0.0, 8.172, 11.712], [-3.134, 8.626, 11.712], [1.254, 14.529, 11.712], [-1.88, 14.983, 11.712], [-2.507, 11.805, 11.712], [-5.642, 12.259, 11.712], [6.268, 7.264, 11.712], [2.507, 4.54, 11.712], [-3.761, 5.448, 9.425], [0.0, 8.172, 9.425], [-3.134, 8.626, 9.425], [-6.268, 9.08, 9.425], [0.627, 11.35, 9.425], [-2.507, 11.805, 9.425], [-5.642, 12.259, 9.425], [-1.254, 1.816, 9.425], [-1.88, 14.983, 9.425], [2.507, 4.54, 9.425], [-0.627, 4.994, 9.425], [3.134, 7.718, 9.425], [4.388, 5.902, 9.376], [0.627, 3.178, 9.376], [5.015, 9.08, 9.376], [1.88, 9.534, 9.376], [1.254, 6.356, 9.376], [-1.88, 6.81, 9.376], [2.507, 12.713, 9.376], [-0.627, 13.167, 9.376], [-1.254, 9.988, 9.376], [-4.388, 10.442, 9.376], [0.0, 16.345, 9.376], [-3.761, 13.621, 9.376], [-2.507, 3.632, 7.214], [1.254, 6.356, 7.214], [-1.88, 6.81, 7.214], [-5.015, 7.264, 7.214], [1.88, 9.534, 7.214], [-1.254, 9.988, 7.214], [-4.388, 10.442, 7.214], [0.0, 0.0, 7.214], [-0.627, 13.167, 7.214], [3.761, 2.724, 7.214], [0.627, 3.178, 7.214], [4.388, 5.902, 7.214], [5.642, 4.086, 7.0], [1.88, 1.362, 7.0], [-1.254, 1.816, 7.0], [3.134, 7.718, 7.0], [2.507, 4.54, 7.0], [-0.627, 4.994, 7.0], [-3.761, 5.448, 7.0], [0.627, 11.35, 7.0], [0.0, 8.172, 7.0], [-3.134, 8.626, 7.0], [-6.268, 9.08, 7.0], [-2.507, 11.805, 7.0]]}, "structure_after_dft": {"cell_A": [[7.522, 5.448, 0.0], [-7.522, 10.897, 0.0], [0.0, 0.0, 32.379]], "symbols": ["Zr", "Zr", "Se", "Se", "Se", "Se", "Se", "Se", "Zr", "Zr", "Se", "Se", "Se", "Se", "Se", "Se", "Zr", "Zr", "Se", "Se", "Se", "Se", "Se", "Se", "Zr", "Zr", "Se", "Se", "Se", "Se", "Se", "Se", "Zr", "Zr", "Se", "Se", "Se", "Se", "Se", "Se", "Zr", "Zr", "Se", "Se", "Se", "Se", "Se", "Se", "Zr", "Zr", "Zr", "Zr", "Zr", "Zr", "Zr", "Zr", "Zr", "Zr", "Zr", "Zr", "N", "N", "N", "N", "N", "N", "N", "N", "N", "N", "N", "N", "Zr", "Zr", "Zr", "Zr", "Zr", "Zr", "Zr", "Zr", "Zr", "Zr", "Zr", "Zr", "N", "N", "N", "N", "N", "N", "N", "N", "N", "N", "N", "N", "Zr", "Zr", "Zr", "Zr", "Zr", "Zr", "Zr", "Zr", "Zr", "Zr", "Zr", "Zr", "N", "N", "N", "N", "N", "N", "N", "N", "N", "N", "N", "N", "Zr", "Zr", "Zr", "Zr", "Zr", "Zr", "Zr", "Zr", "Zr", "Zr", "Zr", "Zr", "N", "N", "N", "N", "N", "N", "N", "N", "N", "N", "N", "N", "Zr", "Zr", "Zr", "Zr", "Zr", "Zr", "Zr", "Zr", "Zr", "Zr", "Zr", "Zr", "N", "N", "N", "N", "N", "N", "N", "N", "N", "N", "N", "N"], "positions_A": [[2.194, 9.756, 23.677], [4.071, 12.487, 20.673], [2.208, 11.178, 19.11], [4.103, 10.941, 25.249], [2.242, 13.854, 19.124], [4.038, 14.036, 25.249], [2.201, 12.493, 22.661], [4.094, 15.209, 21.667], [2.176, 15.224, 23.61], [4.058, 17.882, 20.588], [2.263, 16.381, 19.012], [4.036, 16.436, 25.228], [2.204, 19.307, 18.929], [4.069, 19.46, 25.141], [2.152, 17.924, 22.497], [4.07, 20.66, 21.533], [5.941, 4.321, 23.543], [7.832, 7.039, 20.457], [5.937, 5.667, 18.929], [7.796, 5.53, 25.167], [5.878, 8.592, 19.013], [7.867, 8.55, 25.17], [5.99, 7.051, 22.497], [7.827, 9.76, 21.578], [5.965, 9.752, 23.611], [7.781, 12.498, 20.689], [5.9, 11.119, 19.125], [7.868, 10.952, 25.173], [5.936, 13.795, 19.11], [7.831, 14.01, 25.273], [5.941, 12.482, 22.661], [7.832, 15.212, 21.704], [5.947, 15.22, 23.676], [7.883, 17.924, 20.689], [6.045, 16.594, 19.105], [7.832, 16.415, 25.273], [6.012, 19.109, 19.0], [7.796, 19.474, 25.173], [5.92, 17.935, 22.578], [7.836, 20.663, 21.577], [9.723, 9.758, 23.543], [11.605, 12.54, 20.588], [9.651, 11.312, 19.001], [11.595, 10.965, 25.14], [9.619, 13.827, 19.105], [11.627, 13.989, 25.229], [9.744, 12.489, 22.579], [11.569, 15.214, 21.668], [-0.017, 0.013, 16.346], [3.728, 2.721, 16.336], [0.644, 3.166, 16.346], [-2.484, 3.624, 16.301], [4.42, 5.906, 16.336], [1.291, 6.364, 16.301], [-1.858, 6.825, 16.486], [-5.038, 7.25, 16.485], [1.887, 9.524, 16.348], [-1.261, 9.999, 16.348], [-4.412, 10.451, 16.301], [-0.665, 13.159, 16.301], [0.609, 11.355, 16.276], [-3.166, 8.613, 16.273], [1.211, 14.524, 16.239], [-1.906, 14.974, 16.203], [-2.557, 11.803, 16.243], [-5.67, 12.248, 16.189], [6.297, 7.275, 16.189], [3.183, 7.72, 16.243], [2.533, 4.549, 16.203], [-0.585, 5.0, 16.24], [3.792, 10.91, 16.273], [0.017, 8.168, 16.276], [-6.268, 9.08, 14.002], [-2.507, 11.805, 14.002], [1.88, 1.362, 14.002], [-1.254, 1.816, 14.002], [5.642, 4.086, 14.002], [2.507, 4.54, 14.002], [-0.627, 4.994, 14.002], [-3.761, 5.448, 14.002], [3.134, 7.718, 14.002], [0.0, 8.172, 14.002], [-3.134, 8.626, 14.002], [0.627, 11.35, 14.002], [1.88, 9.534, 14.066], [-1.88, 6.81, 14.066], [2.507, 12.713, 14.066], [-0.627, 13.167, 14.066], [-1.254, 9.988, 14.066], [-4.388, 10.442, 14.066], [0.0, 16.345, 14.066], [4.388, 5.902, 14.066], [-3.761, 13.621, 14.066], [0.627, 3.178, 14.066], [5.015, 9.08, 14.066], [1.254, 6.356, 14.066], [-5.015, 7.264, 11.701], [-1.254, 9.988, 11.701], [-4.388, 10.442, 11.701], [-7.522, 10.896, 11.701], [-0.627, 13.167, 11.701], [-3.761, 13.621, 11.701], [0.627, 3.178, 11.701], [-2.507, 3.632, 11.701], [4.388, 5.902, 11.701], [1.254, 6.356, 11.701], [-1.88, 6.81, 11.701], [1.88, 9.534, 11.701], [3.134, 7.718, 11.72], [-0.627, 4.994, 11.72], [3.761, 10.896, 11.72], [0.627, 11.35, 11.72], [0.0, 8.172, 11.72], [-3.134, 8.626, 11.72], [1.254, 14.529, 11.72], [-1.88, 14.983, 11.72], [-2.507, 11.805, 11.72], [-5.642, 12.259, 11.72], [6.268, 7.264, 11.72], [2.507, 4.54, 11.72], [-3.761, 5.448, 9.437], [0.0, 8.172, 9.437], [-3.134, 8.626, 9.437], [-6.268, 9.08, 9.437], [0.627, 11.35, 9.437], [-2.507, 11.805, 9.437], [-5.642, 12.259, 9.437], [-1.254, 1.816, 9.437], [-1.88, 14.983, 9.437], [2.507, 4.54, 9.437], [-0.627, 4.994, 9.437], [3.134, 7.718, 9.437], [4.388, 5.902, 9.406], [0.627, 3.178, 9.406], [5.015, 9.08, 9.406], [1.88, 9.534, 9.406], [1.254, 6.356, 9.406], [-1.88, 6.81, 9.406], [2.507, 12.713, 9.406], [-0.627, 13.167, 9.406], [-1.254, 9.988, 9.406], [-4.388, 10.442, 9.406], [0.0, 16.345, 9.406], [-3.761, 13.621, 9.406], [-2.507, 3.632, 7.232], [1.254, 6.356, 7.232], [-1.88, 6.81, 7.232], [-5.015, 7.264, 7.232], [1.88, 9.534, 7.232], [-1.254, 9.988, 7.232], [-4.388, 10.442, 7.232], [0.0, 0.0, 7.232], [-0.627, 13.167, 7.232], [3.761, 2.724, 7.232], [0.627, 3.178, 7.232], [4.388, 5.902, 7.232], [5.642, 4.086, 7.057], [1.88, 1.362, 7.057], [-1.254, 1.816, 7.057], [3.134, 7.718, 7.057], [2.507, 4.54, 7.057], [-0.627, 4.994, 7.057], [-3.761, 5.448, 7.057], [0.627, 11.35, 7.057], [0.0, 8.172, 7.057], [-3.134, 8.626, 7.057], [-6.268, 9.08, 7.057], [-2.507, 11.805, 7.057]]}}], "notes_on_the_results": {"notes": ["in the slab's own method the sheet's conduction edge lies at −0.05 eV from the Fermi level, so with 0.1 eV of smearing electrons enter that band and hold the Fermi level there; the electron barrier uses HSE06's edge with its spin–orbit shift, which lies at +0.26 eV from that one", "a bond in the sheet has changed by over 10%, so the barriers only say where the free sheet's edges would lie"]}, "run_times": ["starting structure from the learned potential PET-MAD, 2 runs (144 to 168 atoms): 97 to 137 s each on 16 vCPUs (AMD EPYC).", "r²SCAN+rVV10 relaxation in our DFT code, 2 runs (144 to 168 atoms): 1,559 to 1,941 s each on 60 vCPUs (AMD EPYC).", "r²SCAN+rVV10 single point in our DFT code, 2 runs (144 to 168 atoms): 203 to 251 s each on 60 vCPUs (AMD EPYC).", "r²SCAN+rVV10 single points on the whole and its two parts in our DFT code, 2 runs (144 to 168 atoms): 268 to 306 s each on 60 vCPUs (AMD EPYC, Intel Xeon)."]}